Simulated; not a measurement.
{"material": "amorphous Si₉₄La₆ oxynitride with 83% N", "family": "silicate glasses and oxynitrides", "design": {"base": "Si", "second": "La", "second_percent": 6, "third": null, "third_percent": 0, "fourth": null, "fourth_percent": 0, "nitrogen": 83}, "nominal_atomic_percent": {"La": 2.51, "N": 48.3, "O": 9.89, "Si": 39.29}, "method": "One cell of this glass, which learned potentials quenched from the melt and DFT then relaxed. One cell's values scatter about the glass's. Springs kept the hot anions from pairing. So fast a quench leaves more disorder than a real glass has, and the composition may really crystallise or unmix. VASP then calculated the cells in r²SCAN+rVV10 at one k-point, without spin. A cell counts as relaxed if no force is over 0.15 eV/Å. A learned potential proposes how the ions follow a strain or a field, and directions in which it slides are pinned. That can leave one cell's modulus a fifth too high. The moduli are Voigt's averages, an upper bound. Neighbours are counted within 1.32 times the cation's usual distance to its three nearest anions, and their means are over the cations. The mean bond length averages each kind of bond's median. The formation energy is from the elements' crystals and molecules, whose runs had their own cutoff and k-meshes, with no correction. The electrons' responses are plain r²SCAN's. The spectrum is of independent electrons on a finer mesh, with the empty bands raised by HSE06's shift. Tauc's line is fitted where α is 30,000 to 200,000 per cm, and no gap is given where it ends well below the cells' lowest transitions. The index is at 633 nm, from ε∞ in a finite field, with that spectrum's dispersion.", "check_against_measurements": {"summary": "Against measurements on dense films and bulk glasses of oxides and oxynitrides, this method's mean error, and its root-mean-square error in a change, were: density 1% low and 5% (45 cases); Young's modulus 18% low and 21% (29 cases); index 1% high and 3% (34 cases); dielectric constant κ 3% low and 37% (76 cases); Tauc gap 13% low and 23% (31 cases, and 1 with no value). Over amorphous materials of all sorts, they were 1% high and 2% for 50 bond lengths, and 1% high and 13% for 53 coordination numbers. No formation energy or thermal conductivity was compared.", "properties": {"density": {"bar": "met", "least_change_taken_as_resolved": "12%"}, "Young's modulus": {"bar": "missed, with an error in a change of 21% (23% among films), against a bar of 11% and 64% for predicting no change", "least_change_taken_as_resolved": "26%"}, "refractive index": {"bar": "missed, with an error in a change of 4.1% among films, against a bar of 3.5% and 19% for predicting no change", "least_change_taken_as_resolved": "7%"}, "dielectric constant κ": {"bar": "missed, with an error in a change of 37% (45% among films), against a bar of 15% and 90% for predicting no change", "least_change_taken_as_resolved": "45%"}, "Tauc gap": {"bar": "missed, with an error in a change of 23%, against a bar of 9% and 39% for predicting no change", "least_change_taken_as_resolved": "26%"}, "mean bond length": {"bar": "missed, with an error in a change of 2.7% among films, against a bar of 2% and 22% for predicting no change", "least_change_taken_as_resolved": "4%"}, "mean coordination number": {"bar": "missed, with an error in a change of 13% (15% among films), against a bar of 10% and 69% for predicting no change", "least_change_taken_as_resolved": "17%"}}}, "atoms_in_the_cell": {"La": 2, "N": 50, "O": 10, "Si": 41}, "density_g_per_cm3": 3.27, "youngs_modulus_gpa": 220.648, "mean_coordination": 4.163, "mean_bond_length_angstrom": 1.791, "formation_energy_ev_per_atom": -1.369, "bulk_modulus_gpa": 146.129, "shear_modulus_gpa": 88.377, "failures": [], "structure_from_the_learned_potential": {"cubic_cell_side_angstrom": 10.517, "positions_angstrom": {"La": [[3.44, 3.667, 3.69], [3.65, 1.906, 8.105]], "N": [[1.738, 8.799, 5.952], [9.257, 2.788, 4.28], [10.5, 1.953, 2.049], [3.683, 8.029, 10.007], [2.661, 9.952, 1.492], [4.558, 0.821, 3.491], [7.397, 5.615, 10.185], [8.491, 1.081, 6.283], [9.189, 8.781, 4.594], [9.555, 4.442, 1.06], [7.782, 0.203, 8.752], [5.768, 6.733, 6.354], [9.431, 7.221, 2.004], [2.189, 5.563, 10.066], [8.091, 6.524, 7.703], [7.276, 5.473, 2.439], [8.88, 8.269, 9.81], [2.077, 0.656, 9.35], [6.058, 1.807, 7.374], [4.648, 4.583, 1.151], [4.503, 4.001, 5.78], [6.656, 7.989, 3.975], [1.392, 3.007, 5.188], [0.323, 1.93, 7.563], [1.583, 4.443, 7.634], [7.457, 0.368, 3.738], [6.229, 8.154, 8.751], [4.616, 0.032, 9.659], [3.152, 0.657, 6.14], [7.643, 5.346, 5.107], [1.821, 4.251, 1.953], [9.954, 9.584, 1.814], [10.186, 9.653, 7.568], [2.609, 6.22, 5.461], [3.597, 1.781, 1.011], [9.963, 5.185, 8.994], [1.022, 8.048, 0.315], [6.848, 9.505, 6.256], [4.931, 6.157, 3.983], [0.368, 0.671, 5.038], [3.052, 6.914, 1.743], [4.335, 8.934, 7.32], [8.074, 2.967, 9.478], [6.73, 4.147, 7.287], [2.088, 1.519, 3.462], [6.567, 2.507, 4.664], [1.634, 7.321, 8.149], [0.806, 3.078, 10.078], [9.919, 0.619, 9.997], [1.22, 8.126, 3.326]], "O": [[6.083, 2.412, 1.932], [9.784, 4.467, 6.342], [10.376, 6.941, 6.549], [3.863, 5.784, 7.537], [5.423, 2.945, 9.726], [8.091, 1.003, 0.994], [3.731, 8.585, 4.655], [5.768, 7.046, 0.799], [4.776, 8.704, 2.294], [9.81, 5.257, 3.63]], "Si": [[1.94, 8.368, 1.768], [0.641, 8.295, 7.112], [1.993, 1.282, 5.141], [5.908, 3.135, 6.081], [2.868, 5.283, 1.114], [9.879, 8.201, 0.709], [0.497, 3.432, 1.256], [7.029, 5.699, 6.682], [4.992, 7.912, 3.7], [9.195, 9.743, 8.964], [2.132, 7.286, 9.759], [3.285, 9.515, 6.162], [4.355, 7.75, 1.041], [3.257, 0.777, 2.472], [0.312, 2.015, 3.82], [0.666, 3.388, 6.663], [8.058, 1.656, 4.734], [9.978, 8.473, 3.211], [9.689, 0.637, 1.332], [7.539, 7.17, 9.246], [4.374, 5.754, 5.854], [5.904, 8.275, 7.036], [4.934, 2.843, 0.836], [6.701, 6.209, 3.913], [9.612, 5.849, 7.469], [6.614, 3.046, 8.557], [2.148, 7.717, 4.706], [10.113, 0.619, 6.543], [8.743, 4.516, 10.063], [9.028, 5.606, 2.221], [6.064, 1.409, 3.318], [0.704, 1.558, 9.253], [6.243, 5.531, 1.045], [1.051, 4.57, 9.275], [7.614, 9.293, 4.588], [4.692, 9.014, 9.026], [8.268, 1.349, 9.936], [7.164, 0.446, 7.156], [3.208, 0.323, 0.047], [2.323, 5.989, 7.199], [9.038, 4.409, 4.756]]}}, "structure_relaxed_by_dft": {"cubic_cell_side_angstrom": 10.516, "positions_angstrom": {"La": [[3.478, 3.652, 3.666], [3.627, 1.973, 8.072]], "N": [[1.743, 8.82, 5.954], [9.264, 2.785, 4.296], [10.501, 1.957, 2.054], [3.686, 8.029, 10.009], [2.661, 9.964, 1.483], [4.567, 0.804, 3.492], [7.392, 5.612, 10.183], [8.481, 1.073, 6.283], [9.194, 8.767, 4.614], [9.556, 4.442, 1.057], [7.778, 0.198, 8.748], [5.759, 6.726, 6.352], [9.433, 7.216, 2.01], [2.178, 5.571, 10.069], [8.087, 6.529, 7.704], [7.281, 5.462, 2.439], [8.876, 8.26, 9.813], [2.092, 0.674, 9.326], [6.054, 1.807, 7.37], [4.643, 4.58, 1.144], [4.506, 3.993, 5.764], [6.654, 7.979, 3.974], [1.395, 3.009, 5.189], [0.312, 1.93, 7.559], [1.58, 4.439, 7.637], [7.469, 0.357, 3.73], [6.227, 8.151, 8.747], [4.63, 0.04, 9.664], [3.169, 0.678, 6.136], [7.643, 5.34, 5.109], [1.824, 4.244, 1.957], [9.93, 9.583, 1.822], [10.181, 9.654, 7.572], [2.619, 6.239, 5.486], [3.607, 1.783, 1.013], [9.954, 5.186, 8.986], [1.021, 8.057, 0.32], [6.835, 9.499, 6.24], [4.929, 6.146, 3.987], [0.366, 0.664, 5.032], [3.049, 6.91, 1.746], [4.335, 8.935, 7.324], [8.076, 2.964, 9.472], [6.709, 4.151, 7.288], [2.102, 1.521, 3.461], [6.573, 2.494, 4.667], [1.625, 7.322, 8.152], [0.811, 3.077, 10.075], [9.918, 0.619, 10.003], [1.223, 8.134, 3.33]], "O": [[6.072, 2.428, 1.95], [9.787, 4.474, 6.336], [10.383, 6.939, 6.538], [3.867, 5.751, 7.554], [5.431, 2.939, 9.73], [8.082, 1.017, 0.998], [3.737, 8.575, 4.66], [5.769, 7.043, 0.813], [4.77, 8.703, 2.299], [9.822, 5.255, 3.635]], "Si": [[1.944, 8.378, 1.773], [0.641, 8.3, 7.107], [1.989, 1.277, 5.137], [5.909, 3.129, 6.076], [2.864, 5.284, 1.111], [9.876, 8.202, 0.715], [0.498, 3.435, 1.257], [7.027, 5.699, 6.684], [4.989, 7.901, 3.697], [9.187, 9.736, 8.968], [2.131, 7.297, 9.762], [3.29, 9.532, 6.17], [4.355, 7.749, 1.042], [3.268, 0.773, 2.467], [0.318, 2.025, 3.82], [0.665, 3.388, 6.661], [8.067, 1.645, 4.733], [9.972, 8.468, 3.218], [9.679, 0.642, 1.347], [7.532, 7.168, 9.252], [4.368, 5.746, 5.852], [5.901, 8.268, 7.03], [4.932, 2.845, 0.838], [6.701, 6.202, 3.912], [9.609, 5.858, 7.463], [6.616, 3.044, 8.553], [2.145, 7.726, 4.712], [10.103, 0.614, 6.538], [8.742, 4.517, 10.058], [9.032, 5.6, 2.223], [6.071, 1.394, 3.321], [0.704, 1.559, 9.249], [6.244, 5.528, 1.047], [1.041, 4.576, 9.276], [7.618, 9.282, 4.582], [4.697, 9.02, 9.031], [8.262, 1.342, 9.932], [7.151, 0.435, 7.151], [3.216, 0.334, 0.033], [2.327, 5.99, 7.212], [9.035, 4.405, 4.752]]}}, "run_times": ["melt and quench on the learned potential PET-MAD-S 1.6 (with VASP's single points, to correct its pressure), 6 runs (98 to 105 atoms): 3,970 to 7,146 s each on 4 vCPUs (AMD EPYC, Intel Xeon).", "r²SCAN+rVV10 relaxation in VASP, 6 runs (98 to 105 atoms): 188 to 779 s each on 16 vCPUs (AMD EPYC, Intel Xeon).", "r²SCAN response to a field in VASP, 4 runs (98 to 103 atoms): 873 to 1,843 s each on 16 vCPUs (AMD EPYC, Intel Xeon).", "r²SCAN+rVV10 force constants in VASP, 4 runs (98 to 103 atoms): 580 to 674 s each on 16 vCPUs (AMD EPYC, Intel Xeon).", "r²SCAN+rVV10 elastic constants in VASP, 6 runs (98 to 105 atoms): 533 to 1,214 s each on 16 vCPUs (AMD EPYC, Intel Xeon).", "HSE06 levels in VASP, 4 runs (98 to 103 atoms): 143 to 181 s each on 16 vCPUs (AMD EPYC, Intel Xeon).", "r²SCAN optical spectrum in VASP, 4 runs (98 to 103 atoms): 528 to 824 s each on 16 vCPUs (AMD EPYC, Intel Xeon)."]}